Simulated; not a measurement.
{"formula": "Y4GaSb", "space_group": "C2/c", "property": "electric field gradients and quadrupole couplings", "method": {"name": "r²SCAN", "program": "dft", "known_error": "These runs use the DFT code's usual PAW data, as the ground state did."}, "notes": ["The gradients are for atoms at rest. Vzz is the tensor's principal value of largest size. A coupling is the size of eQVzz/h, for the isotope's tabulated quadrupole moment Q (Stone, IAEA, INDC(NDS)-0833, 2021). A site's number counts its element's sites in the structure's order.", "Spin–orbit coupling is left out, which can move the gradients at and beside Sb. In our tests it moved some heavy elements' by next to nothing, and Bi's in Bi₂Se₃ by over half.", "The gradients are those of the magnetic state, whose order, uneven filling of the orbitals or slight distortion can give a site a gradient or an asymmetry that the structure's symmetry forbids. Where it makes a site's atoms differ, the largest is given. An NQR line leaves out the hyperfine field of that order, which would split it.", "The remaining notes are on the crystal's structure and ground state.", "r²SCAN can give a metal moments that are too large, or that the real one lacks, and can choose the wrong order."], "caution": "Some of these results are doubtful; see the notes after them.", "structure": {"cell": {"a": 9.088, "b": 13.577, "c": 6.38, "beta": 119.56}, "sites": [["Y", "8f", 0.1162, 0.1809, 0.0844], ["Y", "8f", 0.2057, 0.4279, 0.2962], ["Ga", "4e", 0, 1.0002, 0.25], ["Sb", "4e", 0, 0.6238, 0.25]], "relaxed_in": "r²SCAN", "starting_structure": "a calculated one from the Alexandria database"}, "values": {"sites": {"Y1": {"Vzz_1e21_V_per_m2": 3.97, "asymmetry": 0.61}, "Y2": {"Vzz_1e21_V_per_m2": -4.2, "asymmetry": 0.2}, "Ga": {"Vzz_1e21_V_per_m2": 7.94, "asymmetry": 0.22, "isotope": "69Ga", "quadrupole_coupling_size_MHz": 32.8, "highest_NQR_line_MHz": 16.5}, "Sb": {"Vzz_1e21_V_per_m2": 9.21, "asymmetry": 0.56, "Vzz_axis": "at 65° to its shortest bond (to Y)", "isotope": "121Sb", "quadrupole_coupling_size_MHz": 121, "highest_NQR_line_MHz": 34.4}}}, "ground_state": {"method": "r²SCAN", "program": "dft", "energy_above_hull_meV_per_atom": 88, "magnetic_order": "ferromagnetic"}, "notes_on_the_results": {"notes": ["By Löwdin's projections in the DFT code, Sb's p orbital along the axis of Vzz holds 1.28 electrons, and the two across it 1.31 each on average. These counts move charge from anions to cations, so they compare only between sites with like neighbours, and to about 0.03 electron. In our tests an imbalance of under 0.2 electron followed the gradient poorly.", "At Y1, Y2 and Ga, a coarser mesh of k-points may change the gradient by up to a quarter, or by 0.04 × 10²¹ V/m² where it is small."]}, "run_times": {"this_property": ["r²SCAN single point with electric field gradients (12 atoms, 576 k-points, spin-polarised): 4.0 min on 16 vCPUs (Intel Xeon).", "r²SCAN single point with electric field gradients on a coarser k-mesh as a check (12 atoms, 288 k-points, spin-polarised): 2.5 min on 16 vCPUs (Intel Xeon).", "r²SCAN single point, 2 runs (12 atoms, 288 k-points, spin-polarised): 79 s to 1.7 min each on 16 vCPUs.", "Together these used 2.5 vCPU-hours."]}}